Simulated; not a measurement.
{"material": "AuAl₂ on SiGe(001)", "family": "metallic compounds on silicon and germanium", "design": {"semiconductor": "SiGe", "face": "(001)", "contact": "AuAl2"}, "name": "AuAl₂ on SiGe(001)", "semiconductor": "SiGe", "semiconductor_face": "(001)", "contact": "AuAl2", "contact_structure": "fluorite type", "contact_space_group": "Fm-3m", "spin": "none, so any magnetic order is left out", "terminating_element": null, "segregated_element": null, "method": "Periodic cells of alternating semiconductor and contact, each with two interfaces and its own orientation of the contact, which takes the strain. The learned potential PET-MAD chose each cell's endings and arrangement. Our DFT code then relaxed all but the semiconductor's middle in r²SCAN (PAW, 480 eV). A barrier joins r²SCAN's Fermi level to the bulk's HSE06 band edges through the electrostatic potential in that middle, with spin–orbit coupling in the valence edge. It and the interface energy are means of the cell's two interfaces. The interface energy is against the bulk semiconductor and the strained contact, whose strain energy is the learned potential's, at the chemical potentials given, which are in the middle of any range that is left free, and against the pure element for any added atoms. That with no reservoir has each cell at the potentials that favour it least, of those that the two crystals allow. A relaxation has settled once its forces are under 0.12 eV/Å and the next step promises under 0.03 eV, or once they are under 0.35 eV/Å and two steps have gained under 0.03 eV.", "check_against_measurements": {"summary": "This method failed its comparison with measurements on such contacts. Against published barriers of 12 compound contacts on Si and Ge, half of them sputtered nitrides and most with one reading, it was 0.30 eV off (root mean square). The difference between two contacts was 0.36 eV off, which is worse than the 0.26 eV of predicting none, and had the right sign in only 7 of 18 pairs that differ by 0.2 eV or more. Three of the nitrides, including the worst miss, had an amorphous layer at the interface, which the calculation lacks, but it fails without them too. SiGe and interface energies are unchecked. So these values are this method's, and aren't known to be a real contact's.", "properties": {}}, "notes": ["every interface is clean and at 0 K; the search lets the outer 3 to 4 Å of each crystal mix, which for a reactive metal can take up most or all of the contact, as that may be only 11 Å thick", "the search is short and can miss the lowest arrangement, and the barriers have no image lowering or band bending", "the k-mesh is shifted to leave out the zone's centre, so states at a band's very edge aren't sampled; a negative barrier means that the Fermi level lies in the band, and its size is rough", "VASP supplied the band edges' small steps from the k-mesh to the true extrema, and the spin–orbit shift", "SiGe is an ordered crystal, which stands for the alloy with equal parts"], "electron_barrier_eV": 0.82, "hole_barrier_eV": 0.21, "hse06_band_gap_eV": 1.03, "interface_energy_J_per_m2": 1.08, "interface_energy_with_no_reservoir_J_per_m2": 1.27, "values_are": "means over the cells", "cells_without_a_result": 0, "barrier_standard_error_eV": 0.1, "barrier_standard_error_is": "from the 0.14 eV by which such a contact's cells usually scatter", "chemical_potentials_against_the_elements_eV": {"Si": 0.01, "Ge": 0.01, "Au": -0.73, "Al": -0.36}, "cells": [{"contact_face": "(100)", "contact_strains_percent": [3.1, 3.1], "area_angstrom2": 76.9, "formula": "Al32Au20Ge45Si40", "electron_barrier_eV": 0.87, "hole_barrier_eV": 0.17, "interface_energy_J_per_m2": 1.09, "k_mesh": [4, 4, 1], "largest_force_eV_per_angstrom": 0.031, "relaxation_settled": true, "thickest_mixed_layer_angstrom": 0.0, "contact_atoms": 52, "contact_atoms_over_3.6_angstrom_from_the_semiconductors": 28, "structure_from_the_learned_potential": {"lattice_angstrom": [[3.921, 7.841, 0.0], [-7.841, 3.921, 0.0], [-0.007, -1.979, 36.403]], "species": ["Au", "Au", "Au", "Au", "Al", "Al", "Al", "Al", "Al", "Al", "Al", "Al", "Au", "Au", "Au", "Au", "Ge", "Ge", "Ge", "Ge", "Ge", "Si", "Si", "Si", "Si", "Si", "Ge", "Ge", "Ge", "Ge", "Ge", "Si", "Si", "Si", "Si", "Si", "Ge", "Ge", "Ge", "Ge", "Ge", "Si", "Si", "Si", "Si", "Si", "Ge", "Ge", "Ge", "Ge", "Ge", "Si", "Si", "Si", "Si", "Si", "Ge", "Ge", "Ge", "Ge", "Ge", "Si", "Si", "Si", "Si", "Si", "Ge", "Ge", "Ge", "Ge", "Ge", "Si", "Si", "Si", "Si", "Si", "Ge", "Ge", "Ge", "Ge", "Ge", "Si", "Si", "Si", "Si", "Si", "Ge", "Ge", "Ge", "Ge", "Ge", "Si", "Si", "Si", "Si", "Si", "Ge", "Ge", "Ge", "Ge", "Ge", "Au", "Au", "Au", "Au", "Al", "Al", "Al", "Al", "Al", "Al", "Al", "Al", "Au", "Au", "Au", "Au", "Al", "Al", "Al", "Al", "Al", "Al", "Al", "Al", "Au", "Au", "Au", "Au", "Al", "Al", "Al", "Al", "Al", "Al", "Al", "Al"], "cartesian_positions_angstrom": [[-1.955, 1.969, -14.661], [0.002, 5.89, -14.654], [-3.918, 7.851, -14.648], [-5.876, 3.929, -14.316], [1.29, 7.77, -13.258], [-1.282, 4.009, -13.258], [-2.148, 6.618, -13.211], [2.15, 5.161, -13.211], [-3.978, 2.51, -13.131], [0.064, 1.423, -13.129], [-5.1, 6.215, -12.999], [-2.731, 9.483, -12.996], [-3.372, 4.631, -11.912], [3.378, 7.144, -11.91], [0.738, 3.631, -11.81], [-0.728, 8.146, -11.808], [-0.001, 5.887, -10.572], [-3.868, 2.395, -10.43], [-0.05, 1.544, -10.428], [-3.842, 9.159, -10.277], [-3.999, 6.533, -10.277], [1.934, 5.854, -9.082], [-1.935, 5.916, -9.081], [-1.96, 1.966, -9.069], [-1.878, 9.801, -9.029], [-5.964, 5.89, -9.025], [1.966, 7.832, -7.675], [-1.966, 3.938, -7.675], [-5.88, 3.924, -7.625], [1.872, 3.932, -7.618], [-1.871, 7.838, -7.62], [0.047, 7.834, -6.224], [-3.913, 3.916, -6.252], [-3.92, 7.843, -6.287], [-0.007, 0.006, -6.252], [-0.048, 3.93, -6.223], [-3.921, 1.96, -4.852], [-3.921, 5.881, -4.852], [-3.921, 9.802, -4.852], [0.0, 1.96, -4.852], [0.0, 5.881, -4.852], [1.96, 5.881, -3.465], [-1.96, 1.96, -3.465], [-1.96, 5.881, -3.465], [-1.96, 9.802, -3.465], [-5.881, 5.881, -3.465], [1.96, 7.841, -2.079], [-1.96, 3.921, -2.079], [-1.96, 7.841, -2.079], [-5.881, 3.921, -2.079], [1.96, 3.921, -2.079], [-3.921, 7.841, -0.693], [0.0, 0.0, -0.693], [0.0, 3.921, -0.693], [0.0, 7.841, -0.693], [-3.921, 3.921, -0.693], [-3.921, 9.802, 0.693], [0.0, 1.96, 0.693], [0.0, 5.881, 0.693], [-3.921, 1.96, 0.693], [-3.921, 5.881, 0.693], [-1.96, 5.881, 2.079], [-1.96, 9.802, 2.079], [-5.881, 5.881, 2.079], [1.96, 5.881, 2.079], [-1.96, 1.96, 2.079], [-1.96, 7.841, 3.465], [-5.881, 3.921, 3.465], [1.96, 3.921, 3.465], [1.96, 7.841, 3.465], [-1.96, 3.921, 3.465], [0.0, 3.921, 4.852], [0.0, 7.841, 4.852], [-3.921, 3.921, 4.852], [-3.921, 7.841, 4.852], [0.0, 0.0, 4.852], [0.006, 5.87, 6.239], [-3.93, 1.963, 6.263], [-3.92, 5.88, 6.217], [-3.914, 9.797, 6.262], [-0.004, 1.968, 6.238], [-1.972, 5.832, 7.604], [-5.87, 5.924, 7.604], [1.956, 5.867, 7.649], [-1.957, 1.966, 7.646], [-1.963, 9.798, 7.695], [-1.966, 7.74, 9.016], [-5.872, 4.013, 9.016], [1.961, 7.837, 9.019], [-5.865, 7.835, 9.066], [-1.977, 3.915, 9.064], [0.004, 0.077, 10.419], [-0.004, 7.75, 10.42], [-0.002, 3.912, 10.454], [-3.891, 7.804, 10.474], [-3.949, 3.939, 10.477], [-3.28, 9.871, 11.664], [-0.649, 9.713, 11.666], [-0.437, 2.005, 11.816], [0.428, 5.818, 11.816], [-3.926, 5.871, 11.969], [-1.658, 6.596, 13.199], [-6.192, 5.159, 13.208], [-2.664, 2.512, 13.298], [-5.186, 9.241, 13.294], [-0.324, 8.608, 14.37], [-3.612, 10.985, 14.373], [0.543, 5.929, 14.532], [-0.552, 1.906, 14.535], [-3.2, 8.017, 14.585], [-4.652, 3.731, 14.585], [-2.042, 4.589, 14.663], [-5.814, 7.17, 14.67], [1.954, 7.838, 15.717], [-3.928, 5.876, 16.039], [-1.967, 9.796, 15.998], [-0.008, 3.919, 16.093], [1.022, 5.942, 17.426], [-2.934, 7.849, 17.464], [-1.032, 1.892, 17.426], [-4.919, 3.902, 17.463], [-1.978, 4.919, 17.502], [-5.88, 6.838, 17.504], [0.029, 8.809, 17.374], [-3.969, 10.785, 17.373], [-6.885, 4.846, 18.896], [-2.971, 2.915, 18.896], [-4.879, 8.834, 18.899], [-0.966, 6.903, 18.898], [-5.885, 6.844, 20.321], [-1.966, 4.903, 20.32], [-3.873, 10.735, 20.379], [-0.052, 8.855, 20.378], [-0.985, 1.949, 20.303], [-4.934, 3.859, 20.405], [0.969, 5.876, 20.304], [-2.922, 7.886, 20.407]]}, "structure_relaxed_in_r2scan": {"lattice_angstrom": [[3.921, 7.841, 0.0], [-7.841, 3.921, 0.0], [-0.006, -1.978, 36.371]], "species": ["Au", "Au", "Au", "Au", "Al", "Al", "Al", "Al", "Al", "Al", "Al", "Al", "Au", "Au", "Au", "Au", "Ge", "Ge", "Ge", "Ge", "Ge", "Si", "Si", "Si", "Si", "Si", "Ge", "Ge", "Ge", "Ge", "Ge", "Si", "Si", "Si", "Si", "Si", "Ge", "Ge", "Ge", "Ge", "Ge", "Si", "Si", "Si", "Si", "Si", "Ge", "Ge", "Ge", "Ge", "Ge", "Si", "Si", "Si", "Si", "Si", "Ge", "Ge", "Ge", "Ge", "Ge", "Si", "Si", "Si", "Si", "Si", "Ge", "Ge", "Ge", "Ge", "Ge", "Si", "Si", "Si", "Si", "Si", "Ge", "Ge", "Ge", "Ge", "Ge", "Si", "Si", "Si", "Si", "Si", "Ge", "Ge", "Ge", "Ge", "Ge", "Si", "Si", "Si", "Si", "Si", "Ge", "Ge", "Ge", "Ge", "Ge", "Au", "Au", "Au", "Au", "Al", "Al", "Al", "Al", "Al", "Al", "Al", "Al", "Au", "Au", "Au", "Au", "Al", "Al", "Al", "Al", "Al", "Al", "Al", "Al", "Au", "Au", "Au", "Au", "Al", "Al", "Al", "Al", "Al", "Al", "Al", "Al"], "cartesian_positions_angstrom": [[-1.957, 1.97, -14.6], [0.002, 5.892, -14.655], [-3.92, 7.849, -14.644], [-5.878, 3.927, -14.346], [1.303, 7.76, -13.226], [-1.293, 4.02, -13.225], [-2.161, 6.619, -13.201], [2.162, 5.158, -13.2], [-3.998, 2.545, -13.099], [0.081, 1.388, -13.098], [-5.107, 6.195, -13.016], [-2.729, 9.499, -13.016], [-3.383, 4.664, -11.873], [3.389, 7.109, -11.872], [0.728, 3.62, -11.818], [-0.72, 8.152, -11.82], [0.0, 5.886, -10.584], [-3.891, 2.394, -10.418], [-0.027, 1.537, -10.418], [-3.847, 9.145, -10.238], [-3.994, 6.546, -10.238], [1.923, 5.846, -9.061], [-1.923, 5.92, -9.062], [-1.96, 1.963, -9.075], [-1.892, 9.801, -8.996], [-5.948, 5.887, -8.995], [1.967, 7.829, -7.673], [-1.966, 3.937, -7.673], [-5.88, 3.923, -7.612], [1.868, 3.928, -7.599], [-1.866, 7.838, -7.6], [0.053, 7.832, -6.215], [-3.909, 3.912, -6.247], [-3.92, 7.842, -6.28], [-0.011, 0.01, -6.247], [-0.053, 3.93, -6.215], [-3.921, 1.96, -4.852], [-3.921, 5.881, -4.852], [-3.921, 9.802, -4.852], [0.0, 1.96, -4.852], [0.0, 5.881, -4.852], [1.96, 5.881, -3.465], [-1.96, 1.96, -3.465], [-1.96, 5.881, -3.465], [-1.96, 9.802, -3.465], [-5.881, 5.881, -3.465], [1.96, 7.841, -2.079], [-1.96, 3.921, -2.079], [-1.96, 7.841, -2.079], [-5.881, 3.921, -2.079], [1.96, 3.921, -2.079], [-3.921, 7.841, -0.693], [0.0, 0.0, -0.693], [0.0, 3.921, -0.693], [0.0, 7.841, -0.693], [-3.921, 3.921, -0.693], [-3.921, 9.802, 0.693], [0.0, 1.96, 0.693], [0.0, 5.881, 0.693], [-3.921, 1.96, 0.693], [-3.921, 5.881, 0.693], [-1.96, 5.881, 2.079], [-1.96, 9.802, 2.079], [-5.881, 5.881, 2.079], [1.96, 5.881, 2.079], [-1.96, 1.96, 2.079], [-1.96, 7.841, 3.465], [-5.881, 3.921, 3.465], [1.96, 3.921, 3.465], [1.96, 7.841, 3.465], [-1.96, 3.921, 3.465], [0.0, 3.921, 4.852], [0.0, 7.841, 4.852], [-3.921, 3.921, 4.852], [-3.921, 7.841, 4.852], [0.0, 0.0, 4.852], [0.002, 5.871, 6.236], [-3.928, 1.964, 6.262], [-3.921, 5.881, 6.211], [-3.914, 9.797, 6.263], [-0.003, 1.97, 6.236], [-1.975, 5.824, 7.591], [-5.867, 5.932, 7.591], [1.949, 5.868, 7.64], [-1.951, 1.969, 7.64], [-1.96, 9.799, 7.687], [-1.963, 7.737, 8.99], [-5.88, 4.019, 8.99], [1.959, 7.839, 9.012], [-5.865, 7.842, 9.058], [-1.978, 3.914, 9.059], [0.006, 0.068, 10.395], [-0.008, 7.766, 10.396], [-0.001, 3.916, 10.455], [-3.884, 7.802, 10.446], [-3.96, 3.951, 10.449], [-3.268, 9.868, 11.629], [-0.661, 9.725, 11.632], [-0.433, 1.996, 11.814], [0.428, 5.836, 11.813], [-3.924, 5.877, 11.961], [-1.658, 6.568, 13.215], [-6.19, 5.186, 13.218], [-2.701, 2.505, 13.27], [-5.146, 9.25, 13.269], [-0.316, 8.604, 14.386], [-3.614, 10.991, 14.388], [0.586, 5.945, 14.512], [-0.594, 1.888, 14.513], [-3.187, 8.024, 14.584], [-4.662, 3.726, 14.584], [-2.042, 4.568, 14.65], [-5.81, 7.19, 14.652], [1.955, 7.838, 15.749], [-3.928, 5.877, 16.041], [-1.965, 9.796, 16.012], [-0.006, 3.917, 16.053], [1.016, 5.928, 17.414], [-2.917, 7.853, 17.481], [-1.025, 1.904, 17.415], [-4.934, 3.899, 17.482], [-1.953, 4.908, 17.497], [-5.904, 6.841, 17.499], [0.04, 8.817, 17.386], [-3.973, 10.774, 17.386], [-6.897, 4.846, 18.888], [-2.963, 2.915, 18.888], [-4.89, 8.834, 18.888], [-0.956, 6.902, 18.888], [-5.877, 6.84, 20.286], [-1.973, 4.906, 20.286], [-3.885, 10.74, 20.356], [-0.041, 8.846, 20.356], [-0.983, 1.93, 20.285], [-4.931, 3.854, 20.387], [0.97, 5.899, 20.285], [-2.923, 7.89, 20.387]]}}, {"contact_face": "(311)", "contact_strains_percent": [6.5, -3.6], "area_angstrom2": 92.2, "formula": "Al40Au21Ge48Si49", "electron_barrier_eV": 0.78, "hole_barrier_eV": 0.26, "interface_energy_J_per_m2": 1.06, "k_mesh": [4, 2, 1], "largest_force_eV_per_angstrom": 0.047, "relaxation_settled": true, "thickest_mixed_layer_angstrom": 0.2, "contact_atoms": 61, "contact_atoms_over_3.6_angstrom_from_the_semiconductors": 39, "structure_from_the_learned_potential": {"lattice_angstrom": [[-7.841, 0.0, 0.0], [-3.921, -11.762, 0.0], [-0.424, -4.393, 34.953]], "species": ["Al", "Al", "Al", "Au", "Au", "Au", "Al", "Al", "Al", "Al", "Al", "Al", "Au", "Au", "Au", "Al", "Al", "Ge", "Ge", "Ge", "Ge", "Ge", "Ge", "Si", "Si", "Si", "Si", "Si", "Si", "Ge", "Ge", "Ge", "Ge", "Ge", "Ge", "Si", "Si", "Si", "Si", "Si", "Si", "Ge", "Ge", "Ge", "Ge", "Ge", "Ge", "Si", "Si", "Si", "Si", "Si", "Si", "Ge", "Ge", "Ge", "Ge", "Ge", "Ge", "Si", "Si", "Si", "Si", "Si", "Si", "Ge", "Ge", "Ge", "Ge", "Ge", "Ge", "Si", "Si", "Si", "Si", "Si", "Si", "Ge", "Ge", "Ge", "Ge", "Ge", "Ge", "Si", "Si", "Si", "Si", "Si", "Si", "Ge", "Ge", "Ge", "Ge", "Ge", "Ge", "Si", "Si", "Si", "Si", "Si", "Si", "Ge", "Ge", "Ge", "Ge", "Ge", "Ge", "Si", "Si", "Si", "Si", "Si", "Si", "Al", "Al", "Si", "Au", "Au", "Au", "Al", "Al", "Al", "Al", "Al", "Al", "Au", "Au", "Au", "Al", "Al", "Al", "Al", "Al", "Al", "Au", "Au", "Au", "Al", "Al", "Al", "Al", "Al", "Al", "Au", "Au", "Au", "Al", "Al", "Al", "Al", "Al", "Al", "Au", "Au", "Au", "Al", "Al", "Al"], "cartesian_positions_angstrom": [[-6.954, -7.89, -14.259], [-8.372, -3.985, -14.284], [-1.786, -0.076, -14.226], [-3.034, -4.652, -14.041], [-4.373, -0.741, -13.928], [-9.557, -8.543, -13.739], [-5.556, -5.458, -13.48], [-4.165, -9.462, -13.42], [-6.91, -1.571, -13.444], [-4.488, -2.995, -12.705], [-9.614, -10.83, -12.518], [-3.059, -6.674, -12.506], [-6.985, -3.798, -12.108], [-5.396, -7.688, -12.116], [-4.312, -11.649, -12.017], [-8.042, -7.913, -11.748], [-3.06, -0.375, -11.693], [-7.73, -5.712, -10.546], [-7.783, -1.935, -10.513], [-4.234, -9.576, -10.485], [-8.008, -10.031, -10.439], [-3.741, -5.334, -10.365], [-3.826, -2.538, -10.291], [-9.999, -9.774, -9.12], [-5.796, -5.85, -9.105], [-5.846, -1.98, -9.06], [-1.85, -2.054, -9.015], [-9.642, -5.773, -9.011], [-6.066, -9.835, -8.999], [-9.803, -7.813, -7.699], [-9.858, -11.741, -7.686], [-5.907, -7.82, -7.668], [-1.997, -0.048, -7.647], [-5.865, -3.928, -7.634], [-1.864, -3.924, -7.525], [-7.858, -7.831, -6.26], [-7.768, -3.92, -6.189], [-3.926, -7.839, -6.278], [-3.898, -3.916, -6.244], [-3.966, 0.001, -6.264], [-0.03, -0.013, -6.255], [-7.841, -5.881, -4.852], [-7.841, -1.96, -4.852], [-3.921, -5.881, -4.852], [-3.921, -1.96, -4.852], [-7.841, -9.802, -4.852], [-3.921, -9.802, -4.852], [-5.881, -9.802, -3.465], [-5.881, -5.881, -3.465], [-9.802, -9.802, -3.465], [-1.96, -5.881, -3.465], [-1.96, -1.96, -3.465], [-5.881, -1.96, -3.465], [-5.881, -7.841, -2.079], [-5.881, -3.921, -2.079], [-9.802, -7.841, -2.079], [-1.96, -3.921, -2.079], [-5.881, -11.762, -2.079], [-9.802, -11.762, -2.079], [-3.921, -11.762, -0.693], [-3.921, -7.841, -0.693], [-7.841, -11.762, -0.693], [-7.841, -7.841, -0.693], [-7.841, -3.921, -0.693], [-3.921, -3.921, -0.693], [-3.921, -9.802, 0.693], [-3.921, -5.881, 0.693], [-7.841, -9.802, 0.693], [-7.841, -5.881, 0.693], [-7.841, -1.96, 0.693], [-3.921, -1.96, 0.693], [-5.881, -1.96, 2.079], [-9.802, -9.802, 2.079], [-1.96, -1.96, 2.079], [-5.881, -9.802, 2.079], [-5.881, -5.881, 2.079], [-1.96, -5.881, 2.079], [-9.802, -11.762, 3.465], [-9.802, -7.841, 3.465], [-5.881, -11.762, 3.465], [-5.881, -7.841, 3.465], [-5.881, -3.921, 3.465], [-1.96, -3.921, 3.465], [-3.921, -3.921, 4.852], [-7.841, -11.762, 4.852], [-7.841, -3.921, 4.852], [-3.921, -11.762, 4.852], [-3.921, -7.841, 4.852], [-7.841, -7.841, 4.852], [-3.943, -1.963, 6.254], [-7.893, -9.782, 6.273], [-7.85, -1.963, 6.243], [-3.916, -9.803, 6.273], [-3.875, -5.891, 6.255], [-7.805, -5.888, 6.175], [-5.89, -5.876, 7.577], [-5.909, -9.745, 7.626], [-9.691, -5.934, 7.605], [-1.971, -1.975, 7.637], [-5.909, -1.944, 7.663], [-9.836, -9.79, 7.758], [-6.101, -11.732, 8.964], [-1.818, -3.975, 8.974], [-5.788, -3.945, 8.985], [-5.827, -7.781, 9.047], [-6.009, -0.03, 9.14], [-9.705, -7.795, 9.16], [-3.863, -6.892, 10.307], [-3.769, -4.406, 10.304], [-4.218, -11.652, 10.418], [-7.697, -3.981, 10.48], [-4.027, -0.3, 10.566], [-7.695, -7.998, 10.643], [-5.876, -9.771, 11.676], [-0.856, -1.95, 11.712], [-7.634, -5.933, 11.83], [-3.59, -2.386, 11.924], [-8.44, -10.106, 12.078], [-2.209, -6.287, 12.416], [-6.092, -3.086, 12.495], [-11.06, -10.912, 12.58], [-4.654, -7.115, 12.648], [-4.779, -0.614, 13.42], [-3.647, -4.46, 13.436], [-9.971, -8.576, 13.54], [-6.114, -5.336, 13.788], [-4.721, -9.279, 13.937], [-7.335, -1.362, 13.912], [-2.108, -2.083, 14.189], [-7.246, -9.943, 14.381], [-8.566, -6.0, 14.427], [-4.798, -11.451, 15.311], [-6.117, -7.498, 15.273], [-7.431, -3.549, 15.266], [-3.44, -0.396, 15.665], [-8.656, -8.206, 15.725], [-2.181, -4.242, 15.627], [-3.354, -8.943, 16.15], [-4.747, -4.973, 16.059], [-5.983, -1.076, 16.116], [-3.512, -2.552, 17.098], [-8.728, -10.412, 17.074], [-2.226, -6.429, 17.047], [-6.074, -3.256, 17.489], [-11.286, -11.124, 17.532], [-4.76, -7.158, 17.446], [-5.994, -11.87, 17.916], [-7.311, -7.914, 17.932], [-8.638, -3.972, 17.887], [-6.162, -5.448, 18.831], [-7.402, -1.54, 18.917], [-4.892, -9.358, 18.786], [-8.691, -6.166, 19.282], [-2.126, -2.27, 19.354], [-7.372, -10.119, 19.292], [-4.725, -2.916, 19.718], [-9.883, -10.832, 19.717], [-3.392, -6.838, 19.652]]}, "structure_relaxed_in_r2scan": {"lattice_angstrom": [[-7.841, 0.0, 0.0], [-3.921, -11.762, 0.0], [-0.437, -4.388, 34.914]], "species": ["Al", "Al", "Al", "Au", "Au", "Au", "Al", "Al", "Al", "Al", "Al", "Al", "Au", "Au", "Au", "Al", "Al", "Ge", "Ge", "Ge", "Ge", "Ge", "Ge", "Si", "Si", "Si", "Si", "Si", "Si", "Ge", "Ge", "Ge", "Ge", "Ge", "Ge", "Si", "Si", "Si", "Si", "Si", "Si", "Ge", "Ge", "Ge", "Ge", "Ge", "Ge", "Si", "Si", "Si", "Si", "Si", "Si", "Ge", "Ge", "Ge", "Ge", "Ge", "Ge", "Si", "Si", "Si", "Si", "Si", "Si", "Ge", "Ge", "Ge", "Ge", "Ge", "Ge", "Si", "Si", "Si", "Si", "Si", "Si", "Ge", "Ge", "Ge", "Ge", "Ge", "Ge", "Si", "Si", "Si", "Si", "Si", "Si", "Ge", "Ge", "Ge", "Ge", "Ge", "Ge", "Si", "Si", "Si", "Si", "Si", "Si", "Ge", "Ge", "Ge", "Ge", "Ge", "Ge", "Si", "Si", "Si", "Si", "Si", "Si", "Al", "Al", "Si", "Au", "Au", "Au", "Al", "Al", "Al", "Al", "Al", "Al", "Au", "Au", "Au", "Al", "Al", "Al", "Al", "Al", "Al", "Au", "Au", "Au", "Al", "Al", "Al", "Al", "Al", "Al", "Au", "Au", "Au", "Al", "Al", "Al", "Al", "Al", "Al", "Au", "Au", "Au", "Al", "Al", "Al"], "cartesian_positions_angstrom": [[-6.952, -7.891, -14.271], [-8.39, -4.005, -14.267], [-1.779, -0.088, -14.247], [-3.064, -4.702, -14.014], [-4.359, -0.753, -13.933], [-9.547, -8.567, -13.749], [-5.591, -5.481, -13.469], [-4.16, -9.468, -13.425], [-6.892, -1.588, -13.416], [-4.511, -2.984, -12.698], [-9.592, -10.846, -12.511], [-3.037, -6.715, -12.478], [-6.984, -3.813, -12.096], [-5.405, -7.716, -12.127], [-4.296, -11.638, -12.058], [-8.052, -7.933, -11.737], [-3.028, -0.361, -11.686], [-7.748, -5.719, -10.533], [-7.776, -1.929, -10.511], [-4.218, -9.586, -10.482], [-7.971, -10.048, -10.427], [-3.753, -5.36, -10.333], [-3.825, -2.568, -10.295], [-9.982, -9.769, -9.116], [-5.818, -5.84, -9.083], [-5.84, -1.972, -9.062], [-1.845, -2.053, -9.028], [-9.648, -5.774, -8.994], [-6.032, -9.82, -8.972], [-9.799, -7.816, -7.692], [-9.847, -11.741, -7.685], [-5.902, -7.81, -7.648], [-1.982, -0.05, -7.651], [-5.879, -3.914, -7.629], [-1.875, -3.914, -7.525], [-7.86, -7.827, -6.252], [-7.78, -3.918, -6.184], [-3.918, -7.838, -6.27], [-3.907, -3.915, -6.241], [-3.953, 0.001, -6.265], [-0.019, -0.016, -6.253], [-7.841, -5.881, -4.852], [-7.841, -1.96, -4.852], [-3.921, -5.881, -4.852], [-3.921, -1.96, -4.852], [-7.841, -9.802, -4.852], [-3.921, -9.802, -4.852], [-5.881, -9.802, -3.465], [-5.881, -5.881, -3.465], [-9.802, -9.802, -3.465], [-1.96, -5.881, -3.465], [-1.96, -1.96, -3.465], [-5.881, -1.96, -3.465], [-5.881, -7.841, -2.079], [-5.881, -3.921, -2.079], [-9.802, -7.841, -2.079], [-1.96, -3.921, -2.079], [-5.881, -11.762, -2.079], [-9.802, -11.762, -2.079], [-3.921, -11.762, -0.693], [-3.921, -7.841, -0.693], [-7.841, -11.762, -0.693], [-7.841, -7.841, -0.693], [-7.841, -3.921, -0.693], [-3.921, -3.921, -0.693], [-3.921, -9.802, 0.693], [-3.921, -5.881, 0.693], [-7.841, -9.802, 0.693], [-7.841, -5.881, 0.693], [-7.841, -1.96, 0.693], [-3.921, -1.96, 0.693], [-5.881, -1.96, 2.079], [-9.802, -9.802, 2.079], [-1.96, -1.96, 2.079], [-5.881, -9.802, 2.079], [-5.881, -5.881, 2.079], [-1.96, -5.881, 2.079], [-9.802, -11.762, 3.465], [-9.802, -7.841, 3.465], [-5.881, -11.762, 3.465], [-5.881, -7.841, 3.465], [-5.881, -3.921, 3.465], [-1.96, -3.921, 3.465], [-3.921, -3.921, 4.852], [-7.841, -11.762, 4.852], [-7.841, -3.921, 4.852], [-3.921, -11.762, 4.852], [-3.921, -7.841, 4.852], [-7.841, -7.841, 4.852], [-3.926, -1.962, 6.249], [-7.887, -9.78, 6.267], [-7.841, -1.963, 6.247], [-3.907, -9.805, 6.269], [-3.884, -5.892, 6.262], [-7.8, -5.885, 6.176], [-5.894, -5.877, 7.592], [-5.901, -9.76, 7.614], [-9.689, -5.92, 7.589], [-1.961, -1.964, 7.639], [-5.885, -1.956, 7.657], [-9.822, -9.796, 7.748], [-6.083, -11.725, 8.981], [-1.813, -3.965, 8.963], [-5.781, -3.948, 9.006], [-5.85, -7.81, 9.038], [-5.959, -0.037, 9.13], [-9.727, -7.785, 9.136], [-3.896, -6.913, 10.28], [-3.745, -4.426, 10.296], [-4.154, -11.683, 10.396], [-7.708, -3.977, 10.477], [-3.99, -0.311, 10.573], [-7.734, -7.963, 10.619], [-5.881, -9.783, 11.634], [-0.85, -1.945, 11.711], [-7.638, -5.915, 11.819], [-3.581, -2.4, 11.986], [-8.447, -10.091, 12.067], [-2.237, -6.223, 12.39], [-6.076, -3.086, 12.541], [-11.092, -10.911, 12.578], [-4.662, -7.084, 12.636], [-4.779, -0.593, 13.406], [-3.665, -4.45, 13.502], [-9.988, -8.537, 13.491], [-6.13, -5.326, 13.821], [-4.75, -9.255, 13.912], [-7.321, -1.339, 13.937], [-2.096, -2.09, 14.219], [-7.25, -9.955, 14.375], [-8.592, -5.994, 14.399], [-4.836, -11.432, 15.269], [-6.129, -7.493, 15.271], [-7.459, -3.534, 15.264], [-3.455, -0.38, 15.669], [-8.674, -8.206, 15.689], [-2.172, -4.239, 15.666], [-3.364, -8.937, 16.11], [-4.753, -4.988, 16.072], [-5.983, -1.077, 16.132], [-3.541, -2.544, 17.07], [-8.757, -10.4, 17.042], [-2.246, -6.44, 17.026], [-6.083, -3.26, 17.486], [-11.316, -11.112, 17.496], [-4.757, -7.173, 17.44], [-6.007, -11.868, 17.905], [-7.304, -7.927, 17.901], [-8.622, -3.976, 17.902], [-6.168, -5.458, 18.81], [-7.413, -1.526, 18.886], [-4.916, -9.368, 18.77], [-8.694, -6.2, 19.262], [-2.135, -2.276, 19.303], [-7.404, -10.118, 19.255], [-4.709, -2.931, 19.706], [-9.905, -10.846, 19.685], [-3.395, -6.861, 19.658]]}}], "notes_on_the_results": {"notes": ["the search could add or remove atoms at the chemical potentials given, as if from a reservoir, and the interface energy includes what that gained; had the two crystals been their only source, with pure elements left over, the same cells would give 1.27 J/m², or less if those elements reacted in turn"]}, "run_times": ["structure search with the learned potential PET-MAD, 2 runs (137 to 158 atoms): 658 to 721 s each on 16 vCPUs (AMD EPYC).", "r²SCAN relaxation in our DFT code, 2 runs (137 to 158 atoms): 74 to 539 s each on 16 vCPUs (AMD EPYC, Intel Xeon).", "r²SCAN single point in our DFT code (137 atoms): 900 s on 16 vCPUs (Intel Xeon).", "r²SCAN single point in our DFT code (158 atoms): 96 s on 16 vCPUs (AMD EPYC)."]}